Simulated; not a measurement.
{"material": "amorphous SiO₂/largely crystalline HfO₂ with an oxide layer of 75% Sc and 25% Gd", "family": "dipole layers between amorphous silica and largely crystalline hafnia", "design": {"dopant": "Sc", "codopant": "Gd", "share": 25}, "added_cations_1e14_per_cm2": {"Gd": 1.81, "Sc": 5.44}, "method": "Learned potentials made this structure. NEP89 quenched the two films, and PET-MAD relaxed them, and then, with every mass set to 25 u, melted the middle of the stack at 5000 K, held it at 3200 K for 4.5 ps, cooled it to 1400 K in 9 ps and then to 100 K, and relaxed it. r²SCAN in VASP at 420 eV (PAW, Γ point, dipole correction) then relaxed it for up to 12 steps, towards 0.12 eV/Å. Atoms tagged 0 stayed where the potentials put them, and those tagged 2 moved as one body. A threshold shift is the vacuum step of a blank, which is the same stack with a layer of HfO₂, less this stack's. The learned potential is poor for open 4f shells, so it melted Y in place of Gd, and only the DFT relaxation tells the two apart. There Gd is trivalent, with its 4f electrons held in the core, so their levels are left out of the gap. Our DFT code has no PAW file of Eu, Gd or Yb with 4f in the core, so VASP calculated these cells. The undoped ones are our DFT code's.", "check_against_measurements": "This method missed its check: for six elements, differences between mean shifts were 0.32 V off, where 0.25 was allowed and predicting no change gives 0.44. That supports a large change's direction, and not its size. The other quantities are unchecked. Measured with Gd alone, in other stacks: about −0.35 V from a cap of unknown dose, though +0.11 V without the gate's silicon overlayer (Caraveo-Frescas et al., Applied Physics Letters, 2012). Measured with Sc alone, in other stacks: −0.05 V for a whole film of its oxide, with fixed charge taken out (Adachi et al., ECS Transactions 11(4), 157, 2007).", "limits": "There is no silicon channel, gate metal or fixed charge, and the layer was put at the interface by hand. The potentials have no explicit long-range electrostatics. PET-MAD's energies favour large dipoles more than r²SCAN's do, so it probably exaggerates differences between layers. The slab's free faces can set its gap. The melt's height is fixed by an assumed volume for each oxide, which the added thickness mostly repeats.", "note": "This is one small glass. Its step scatters from glass to glass by 0.6 to 1.2 V, depending on the layer, so only the mean of many is a prediction. A state's shares are of its weight inside VASP's PAW spheres, and another division would give other shares.", "zero_of_the_shifts": "The blank only adds HfO₂ to HfO₂, which should shift nothing, yet its vacuum step lies 0.26 ± 0.05 V from that of the stack with no layer, for an unknown cause. So the zero of these shifts is unsure by about that much, and those from the blank were mostly more negative than the measured ones.", "threshold_shift_of_all_cells_V": {"mean": -0.302, "standard_error": 0.073, "cells": 128, "mean_from_the_stack_with_no_layer": -0.037}, "r2SCAN": {"vacuum_step_hafnia_less_silica_eV": -0.905, "slab_gap_eV": 3.768, "highest_filled_state_shares": {"O": 0.9, "Si": 0.0, "Hf": 0.06, "Sc": 0.04, "Gd": 0.0}, "lowest_empty_state_shares": {"O": 0.05, "Si": 0.01, "Hf": 0.01, "Sc": 0.94, "Gd": 0.0}, "threshold_shift_V": -0.74, "largest_force_left_eV_per_angstrom": 0.109, "dopants": {"Gd": {"effective_coordination_number": 4.73, "oxygen_bond_angstrom": 2.232, "share_of_its_oxygens_on_Si": 0.4, "share_of_its_oxygens_on_Hf": 0.6}, "Sc": {"effective_coordination_number": 4.47, "oxygen_bond_angstrom": 2.083, "share_of_its_oxygens_on_Si": 0.52, "share_of_its_oxygens_on_Hf": 0.59}}, "Si_O_Si_bridges": 38, "oxygens_on_one_Si": 20, "O_O_bonds": 0}, "structure_from_the_learned_potentials": {"cell_angstrom": [10.5, 10.5, 29.0], "elements": "O Si Si O O Si Si O O Si O O Si O O O O O Si O O O O O O O O O Si O O Si O O O Si Si O O O Si O O O Si O O Si O O Si Si Si O Si O O O O Si O O Si Si Si O Si Si O O O O O O Hf O Hf Hf O O O O Hf Hf O Hf O O O O O O Hf Hf O O Hf Hf O O Hf O O Hf Hf O O O O Hf Hf O O Hf O O Hf O O O O O Hf O O Hf O Hf O Hf O O O O Hf O O O Hf O O O O Hf O Sc O Sc Sc O O O O Sc Sc O O O Gd O O O Sc Gd", "tags": "01110100000101101000111101010101000000001111011110100011100101011101100111221122212122111222121122112212222111121121112212121211122222121122112111111111111111111111", "positions_angstrom": [[0.079, 10.281, 7.714], [6.928, 1.377, 11.511], [8.144, 7.564, 13.112], [0.814, 3.718, 9.857], [1.404, 2.57, 7.51], [7.073, 3.348, 9.192], [5.028, 10.358, 7.078], [2.867, 2.865, 5.4], [10.083, 4.404, 7.733], [9.795, 4.608, 6.122], [2.537, 8.238, 8.482], [0.37, 4.88, 12.276], [1.362, 2.436, 5.888], [5.535, 9.931, 14.821], [6.065, 8.07, 10.014], [9.0, 10.304, 5.555], [9.214, 7.856, 11.884], [5.268, 10.115, 8.657], [1.043, 3.939, 8.31], [8.203, 4.44, 5.771], [0.421, 8.878, 10.05], [6.648, 7.879, 12.559], [9.405, 3.386, 14.106], [1.371, 7.912, 12.322], [4.459, 1.349, 6.774], [0.19, 10.159, 12.239], [0.972, 0.906, 5.498], [8.124, 9.531, 9.368], [0.024, 10.211, 6.076], [5.602, 3.703, 9.816], [4.045, 9.175, 6.545], [4.44, 0.568, 15.042], [6.815, 3.069, 7.554], [0.403, 8.743, 5.555], [2.076, 5.134, 7.915], [9.358, 0.05, 8.766], [3.682, 5.298, 8.137], [0.218, 3.483, 5.361], [10.279, 6.094, 5.672], [7.656, 1.917, 5.435], [5.599, 7.416, 11.428], [3.097, 8.728, 14.504], [3.802, 4.172, 11.897], [7.336, 1.987, 10.064], [0.621, 7.326, 6.295], [3.8, 5.505, 9.74], [8.198, 4.396, 9.675], [6.488, 9.596, 9.689], [6.219, 10.467, 11.071], [2.228, 7.192, 6.084], [9.907, 0.992, 11.654], [4.264, 2.882, 6.246], [7.805, 0.562, 6.3], [8.265, 0.832, 7.845], [0.29, 3.509, 13.223], [8.385, 1.056, 12.275], [8.339, 6.046, 13.609], [6.435, 10.212, 6.296], [4.238, 3.925, 7.503], [3.63, 7.266, 14.875], [4.31, 6.599, 7.383], [1.042, 6.434, 10.154], [3.308, 7.849, 7.093], [4.811, 4.713, 10.757], [1.132, 7.71, 9.145], [9.907, 0.892, 10.037], [7.058, 3.302, 5.983], [0.104, 8.626, 11.645], [4.062, 7.815, 11.753], [5.545, 3.432, 5.366], [0.199, 7.421, 7.88], [1.77, 3.444, 13.925], [9.604, 5.621, 17.864], [2.877, 6.719, 16.242], [4.26, 3.753, 22.113], [0.378, 3.756, 23.587], [3.304, 0.085, 18.157], [6.699, 8.52, 15.564], [5.676, 5.508, 21.63], [3.146, 5.503, 21.825], [2.82, 0.252, 23.635], [7.247, 7.323, 19.398], [6.924, 2.002, 23.213], [0.262, 5.307, 19.467], [8.397, 5.504, 21.825], [6.925, 9.002, 23.213], [4.683, 5.255, 17.77], [9.826, 9.12, 17.86], [4.198, 4.188, 15.075], [8.069, 7.252, 23.637], [5.629, 3.756, 23.585], [5.673, 2.006, 21.628], [3.483, 7.162, 18.173], [1.675, 9.001, 23.215], [7.222, 3.816, 15.636], [9.49, 3.78, 20.044], [1.674, 5.502, 23.215], [4.261, 7.254, 22.114], [9.62, 1.877, 17.794], [0.245, 5.435, 15.296], [1.674, 2.002, 23.213], [0.379, 0.256, 23.586], [3.366, 0.372, 16.22], [9.512, 3.753, 22.113], [9.511, 7.255, 22.113], [0.378, 7.258, 23.589], [0.424, 2.007, 21.629], [5.813, 5.81, 11.368], [1.427, 3.565, 19.575], [8.703, 7.428, 18.018], [2.12, 4.833, 15.434], [3.147, 9.002, 21.825], [2.22, 3.691, 16.946], [8.81, 5.196, 15.342], [8.07, 0.252, 23.636], [2.232, 8.733, 18.558], [6.019, 9.036, 19.329], [4.576, 3.734, 20.084], [2.819, 7.25, 23.638], [3.146, 2.005, 21.824], [5.355, 1.95, 15.249], [8.396, 9.004, 21.825], [5.721, 2.0, 19.486], [2.82, 3.752, 23.639], [2.14, 5.917, 18.907], [9.51, 0.254, 22.112], [1.582, 0.623, 19.04], [5.443, 3.585, 16.585], [6.616, 3.429, 18.4], [4.26, 0.254, 22.112], [5.628, 0.258, 23.586], [0.426, 5.508, 21.631], [8.397, 2.004, 21.823], [5.628, 7.256, 23.588], [0.498, 9.252, 19.481], [0.425, 9.006, 21.629], [7.835, 6.736, 16.298], [4.357, 2.125, 17.98], [6.925, 5.502, 23.215], [5.675, 9.006, 21.63], [4.489, 0.194, 19.892], [4.66, 8.95, 17.855], [8.07, 3.752, 23.637], [0.08, 2.06, 19.433], [5.215, 7.215, 15.172], [9.965, 4.974, 10.407], [10.047, 7.331, 19.858], [7.606, 2.088, 14.511], [8.478, 0.329, 17.583], [3.65, 0.936, 13.619], [0.239, 2.245, 12.172], [2.948, 6.184, 13.819], [7.948, 0.717, 15.738], [2.2, 6.004, 11.982], [3.072, 3.976, 18.651], [6.951, 0.414, 19.106], [7.235, 8.972, 17.464], [8.258, 8.598, 14.332], [6.116, 5.381, 19.483], [6.166, 2.234, 12.649], [9.702, 0.238, 20.036], [4.634, 7.254, 19.879], [4.168, 2.954, 13.519], [2.955, 9.481, 12.652]]}, "structure_after_r2SCAN": {"cell_angstrom": [10.5, 10.5, 29.0], "elements": "O Si Si O O Si Si O O Si O O Si O O O O O Si O O O O O O O O O Si O O Si O O O Si Si O O O Si O O O Si O O Si O O Si Si Si O Si O O O O Si O O Si Si Si O Si Si O O O O O O Hf O Hf Hf O O O O Hf Hf O Hf O O O O O O Hf Hf O O Hf Hf O O Hf O O Hf Hf O O O O Hf Hf O O Hf O O Hf O O O O O Hf O O Hf O Hf O Hf O O O O Hf O O O Hf O O O O Hf O Sc O Sc Sc O O O O Sc Sc O O O Gd O O O Sc Gd", "tags": "01110100000101101000111101010101000000001111011110100011100101011101100111221122212122111222121122112212222111121121112212121211122222121122112111111111111111111111", "positions_angstrom": [[0.079, 10.281, 7.714], [6.984, 1.367, 11.484], [8.3, 7.43, 13.086], [0.816, 3.716, 9.855], [1.404, 2.57, 7.51], [7.123, 3.323, 9.187], [5.028, 10.358, 7.078], [2.867, 2.865, 5.4], [10.083, 4.404, 7.733], [9.795, 4.608, 6.122], [2.537, 8.238, 8.482], [0.57, 4.815, 12.286], [1.362, 2.436, 5.888], [5.843, 9.858, 14.78], [6.109, 8.048, 9.964], [9.0, 10.304, 5.555], [9.397, 7.68, 11.871], [5.268, 10.115, 8.657], [1.043, 3.939, 8.31], [8.203, 4.44, 5.771], [0.469, 8.869, 10.06], [6.838, 7.758, 12.463], [9.632, 3.322, 14.109], [1.54, 7.932, 12.301], [4.459, 1.349, 6.774], [0.147, 10.098, 12.263], [0.972, 0.906, 5.498], [8.143, 9.523, 9.359], [0.024, 10.211, 6.076], [5.627, 3.615, 9.78], [4.045, 9.175, 6.545], [4.738, 0.487, 15.008], [6.815, 3.069, 7.554], [0.403, 8.743, 5.555], [2.076, 5.134, 7.915], [9.358, 0.05, 8.766], [3.682, 5.298, 8.137], [0.218, 3.483, 5.361], [10.279, 6.094, 5.672], [7.656, 1.917, 5.435], [5.746, 7.316, 11.371], [3.361, 8.656, 14.46], [3.894, 4.159, 11.889], [7.392, 1.945, 10.03], [0.621, 7.326, 6.295], [3.848, 5.472, 9.737], [8.242, 4.369, 9.687], [6.506, 9.586, 9.676], [6.254, 10.449, 11.072], [2.228, 7.192, 6.084], [9.974, 0.961, 11.656], [4.264, 2.882, 6.246], [7.805, 0.562, 6.3], [8.265, 0.832, 7.845], [0.507, 3.435, 13.216], [8.445, 1.088, 12.265], [8.508, 5.92, 13.603], [6.435, 10.212, 6.296], [4.238, 3.925, 7.503], [3.865, 7.187, 14.847], [4.31, 6.599, 7.383], [1.099, 6.422, 10.154], [3.308, 7.849, 7.093], [4.882, 4.652, 10.72], [1.139, 7.696, 9.147], [9.936, 0.871, 10.038], [7.058, 3.302, 5.983], [0.216, 8.583, 11.66], [4.21, 7.67, 11.747], [5.545, 3.432, 5.366], [0.199, 7.421, 7.88], [1.986, 3.349, 13.92], [9.913, 5.552, 17.827], [3.142, 6.634, 16.226], [4.67, 3.675, 22.032], [0.788, 3.678, 23.507], [3.659, -0.023, 18.124], [6.931, 8.419, 15.591], [6.085, 5.43, 21.55], [3.556, 5.425, 21.744], [3.23, 0.174, 23.555], [7.638, 7.294, 19.362], [7.333, 1.924, 23.133], [0.62, 5.236, 19.405], [8.807, 5.426, 21.745], [7.334, 8.924, 23.133], [5.027, 5.195, 17.714], [10.215, 9.039, 17.796], [4.441, 4.13, 15.042], [8.479, 7.174, 23.556], [6.039, 3.678, 23.505], [6.083, 1.928, 21.547], [3.847, 7.066, 18.135], [2.085, 8.923, 23.134], [7.463, 3.768, 15.6], [9.869, 3.702, 19.978], [2.084, 5.424, 23.135], [4.671, 7.176, 22.034], [10.004, 1.813, 17.739], [0.485, 5.343, 15.27], [2.084, 1.924, 23.133], [0.788, 0.178, 23.506], [3.692, 0.273, 16.203], [9.922, 3.675, 22.033], [9.92, 7.177, 22.033], [0.788, 7.18, 23.509], [0.834, 1.929, 21.549], [5.957, 5.719, 11.25], [1.782, 3.497, 19.536], [9.067, 7.378, 17.967], [2.361, 4.767, 15.408], [3.557, 8.924, 21.745], [2.529, 3.64, 16.915], [9.051, 5.109, 15.339], [8.48, 0.174, 23.555], [2.623, 8.652, 18.546], [6.393, 8.962, 19.274], [4.972, 3.647, 20.015], [3.229, 7.172, 23.557], [3.556, 1.927, 21.744], [5.628, 1.881, 15.22], [8.806, 8.926, 21.745], [6.071, 1.913, 19.408], [3.23, 3.674, 23.558], [2.497, 5.848, 18.876], [9.92, 0.176, 22.032], [1.941, 0.534, 18.966], [5.708, 3.502, 16.533], [6.95, 3.307, 18.295], [4.669, 0.176, 22.032], [6.038, 0.18, 23.505], [0.835, 5.43, 21.55], [8.806, 1.926, 21.743], [6.038, 7.178, 23.508], [0.872, 9.176, 19.41], [0.835, 8.928, 21.549], [8.118, 6.664, 16.289], [4.68, 2.04, 17.932], [7.335, 5.424, 23.134], [6.085, 8.928, 21.55], [4.86, 0.107, 19.822], [5.046, 8.844, 17.774], [8.48, 3.674, 23.557], [0.46, 1.976, 19.374], [5.458, 7.141, 15.129], [10.011, 4.992, 10.493], [10.42, 7.26, 19.787], [7.832, 2.036, 14.467], [8.848, 0.266, 17.526], [3.908, 0.858, 13.616], [0.378, 2.173, 12.163], [3.14, 6.119, 13.803], [8.252, 0.703, 15.704], [2.366, 6.006, 11.961], [3.426, 3.889, 18.616], [7.305, 0.334, 19.061], [7.61, 8.915, 17.427], [8.417, 8.485, 14.289], [6.544, 5.29, 19.398], [6.232, 2.263, 12.585], [10.089, 0.16, 19.967], [5.014, 7.184, 19.814], [4.324, 2.908, 13.491], [3.205, 9.448, 12.6]]}, "run_times": ["melt and quench of 2 cells with the learned potential PET-MAD, 64 runs (164 atoms): 2,049 to 6,253 s each on 4 vCPUs (AMD EPYC, Intel Xeon).", "r²SCAN relaxation in VASP, 128 runs (164 atoms): 1,185 to 4,456 s each on 16 vCPUs (AMD EPYC, Intel Xeon).", "HSE06 single point in VASP, 4 runs (164 atoms): 1,251 to 1,996 s each on 16 vCPUs (AMD EPYC, Intel Xeon)."]}